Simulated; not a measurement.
{"material": "amorphous WO₃", "nominal_atomic_percent": {"O": 75.0, "W": 25.0}, "how_its_cells_were_made": "The learned potential PET-MAD-S 1.6 cooled 6 melts of about 100 atoms (starting temperature 3800 to 4300 K) at 83 to 94 K/ps, with its pressure corrected to DFT's, to 45% of their starting temperature, and then to 300 K in a few ps. VASP, in r²SCAN+rVV10 without spin, then relaxed each glass's atoms and volume at 0 K. Springs kept the hot anions from pairing. So fast a quench leaves more disorder than a real glass has, and the composition may really crystallise or unmix.", "cell": "Number 1 of 6. One cell's values scatter about the glass's.", "atoms_in_the_cell": {"O": 75, "W": 25}, "structure": {"method": "A learned potential's quench, last relaxed in r²SCAN+rVV10 by our DFT code.", "cubic_cell_side_angstrom": 12.777, "positions_angstrom": {"O": [[2.94, 11.43, 4.98], [12.01, 4.31, 1.87], [9.49, 12.05, 12.13], [4.03, 3.15, 0.37], [5.81, 9.07, 1.72], [9.67, 10.63, 2.54], [8.75, 11.7, 4.53], [1.79, 3.06, 2.38], [2.87, 2.72, 9.05], [1.5, 3.92, 0.23], [8.34, 9.62, 11.19], [5.23, 5.05, 5.23], [10.13, 3.55, 5.63], [8.55, 7.46, 8.08], [1.96, 7.3, 7.27], [9.85, 1.27, 3.96], [11.49, 1.16, 6.15], [11.91, 2.2, 9.38], [5.91, 6.86, 2.91], [8.18, 8.77, 3.92], [6.7, 9.86, 5.95], [10.98, 9.78, 11.88], [5.05, 11.19, 12.72], [0.95, 1.69, 7.67], [11.59, 11.86, 3.69], [1.26, 1.82, 11.09], [0.13, 3.01, 4.72], [9.64, 1.57, 7.83], [3.66, 0.63, 7.48], [1.89, 4.88, 5.18], [12.76, 1.6, 2.44], [6.07, 5.91, 8.4], [7.24, 12.35, 7.01], [11.16, 7.88, 7.33], [3.24, 9.79, 6.95], [1.82, 5.74, 1.96], [0.89, 0.44, 5.09], [8.01, 1.75, 5.86], [9.53, 9.72, 6.22], [6.55, 7.11, 5.84], [5.25, 2.0, 6.02], [11.94, 12.67, 8.38], [8.04, 10.1, 8.38], [1.12, 10.53, 3.43], [9.76, 12.12, 9.59], [6.45, 0.64, 3.9], [2.78, 2.45, 4.7], [0.54, 8.2, 1.98], [5.82, 8.67, 8.18], [12.0, 12.63, 11.43], [0.8, 4.3, 9.99], [5.08, 12.11, 5.77], [0.83, 9.5, 5.85], [4.26, 8.48, 12.68], [8.17, 0.13, 1.99], [11.19, 9.31, 4.28], [4.1, 8.09, 5.28], [11.74, 2.23, 0.04], [4.91, 11.18, 8.11], [3.71, 3.88, 6.75], [3.57, 6.06, 3.88], [3.36, 8.26, 2.26], [4.51, 10.99, 2.81], [2.49, 0.38, 2.86], [4.22, 5.79, 0.99], [2.62, 10.74, 1.31], [10.75, 0.24, 1.4], [10.47, 9.67, 9.24], [6.61, 6.88, 0.1], [1.73, 11.9, 7.27], [1.62, 7.51, 4.51], [4.0, 3.87, 2.99], [12.06, 11.38, 6.18], [9.93, 1.58, 10.91], [5.57, 2.58, 8.66]], "W": [[12.44, 10.6, 4.59], [9.77, 10.52, 10.94], [2.77, 11.46, 3.1], [6.65, 10.67, 7.45], [10.55, 0.93, 9.2], [3.15, 4.18, 1.38], [0.16, 3.08, 1.18], [9.32, 9.97, 4.28], [3.61, 11.62, 6.79], [6.43, 0.75, 5.59], [5.29, 7.33, 1.04], [9.83, 8.82, 7.79], [1.12, 1.9, 3.92], [9.61, 12.53, 2.79], [0.27, 0.21, 6.94], [1.01, 2.65, 9.62], [4.14, 2.41, 7.78], [2.27, 8.42, 6.04], [10.76, 0.63, 12.3], [3.41, 4.22, 4.86], [6.74, 7.27, 7.65], [4.36, 10.06, 0.98], [5.13, 6.75, 4.53], [1.85, 7.37, 2.67], [9.87, 1.89, 5.72]]}}, "density": {"method": "The volume that VASP's r²SCAN+rVV10 gave after the learned potential's quench.", "known_error": "It was 4% from the measured density (root mean square) in 45 oxide glasses and dense films.", "caution": "Some of these results are doubtful; see the notes after them.", "g_per_cm3": 4.61, "notes_on_the_results": {"caution": ["In this cell, 19% of the volume lies over 2.2 Å from any atom, where silica's cells have under 10%. Such holes can put the density, the conductivity and the dielectric constants far under a dense film's."]}}, "thermal_conductivity": {"method": "Calculated by the harmonic theory of Allen and Feldman, in r²SCAN+rVV10 without spin, by our plane-wave PAW DFT code. That relaxed the cell's atoms again at its volume, to 0.003 eV/Å, and found its force constants by perturbation theory, at 500 eV and Γ. They were interpolated to 4×4×4 wavevectors, with the long-ranged forces of the Born charges. A mode's diffusivity sums its couplings to the others by the heat flux, and we gave that sum's delta function a Gaussian's standard deviation of 1.1 meV, which is four spacings of the lower half of the modes. The modes have Bose–Einstein statistics, and the structure is frozen at every temperature. Anharmonicity, the long free paths of sound waves, any electrons' heat and a film's interfaces are left out.", "known_error": "It usually reads low, and it failed its check on films. For about 55 bulk oxide glasses at room temperature, it gave a median 0.8 of the measured value, and 0.65 to 1.1 for eight in ten. About a quarter of those were measured as diffusivities, which we multiplied by our own heat capacities. For 19 oxide and nitride films the median was 0.8 too, but that range was 0.5 to 1.6, and it predicted the changes between one laboratory's films no better than assuming none. In–Zn and In–Ga–Zn oxides read 0.45 to 0.75, and no oxide of Hf or Zr could be checked. Other temperatures are nearly unchecked, and the cold values can be much lower still, as Si₃N₄'s was at 100 K.", "cautions": ["Some of these results are doubtful; see the notes after them."], "at_300_k_w_per_m_k": 0.256, "along_x_y_and_z_at_300_k_w_per_m_k": [0.296, 0.254, 0.218], "by_temperature_w_per_m_k": {"100 K": 0.136, "150 K": 0.179, "200 K": 0.21, "250 K": 0.236, "300 K": 0.256, "400 K": 0.284, "500 K": 0.302, "600 K": 0.313}, "notes_on_the_results": {"cautions": ["In this cell, some interpolated modes away from Γ are imaginary, and are left out."]}}, "dielectric_response": {"method": "Perturbation theory in r²SCAN+rVV10 by our DFT code, on a shifted 2×2×2 mesh, with the ions' part from the harmonic modes at Γ. One soft mode can dominate that part in a cell.", "known_error": "These weren't themselves checked against measurements. In 356 oxide cells both constants were a median 2% above those of a method in VASP, whose static constant erred by about 25% against measured oxides. That one was 1.6 to 1.8 times too high for five of nine films with much La or Zr, and only 0.4 to 0.6 of the four highest measured constants, those of Nb₂O₅, SrTa₂O₆, LaLuO₃ and a bismuth borate.", "electronic_dielectric_constant": 2.82, "static_dielectric_constant": 8.44, "mean_born_charges_e": {"O": -1.67, "W": 5.02}}, "run_times": ["r²SCAN+rVV10 relaxation, perturbation theory with a field and Allen–Feldman sums in our DFT code (100 atoms): 2,140 s on 16 vCPUs (AMD EPYC)."]}